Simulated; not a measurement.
{"formula": "Al2TiO5", "space_group": "Cmc2_1", "property": "surface energy and band edges", "of": {"face": "(0 1 0)", "termination": "O, with O at 0.98 Å and Ti at 1.76 Å beneath it as cut"}, "method": {"name": "r²SCAN on a slab, with HSE06 for the band edges that are marked so", "program": "dft", "known_error": "In our tests on ten faces, ionisation energies were on average 0.4 eV off in HSE06 and 0.8 in r²SCAN, and up to 1.1 and 1.7 too low (MgO), and seven faces' affinities 0.3 and 0.4 eV off on average, and up to 0.9 and 1.2; the surface energy is untested."}, "notes": ["The band edges are the crystal's own, and leave out the face's states in the gap.", "The cut isn't flat, but goes round some atoms.", "The cut breaks 17.4 Al–O (1.82 to 1.89 Å) bonds per nm², for the two new faces together.", "The slab is bare and stoichiometric. A learned potential (PET-OMat) chose its cut and starting positions, from which r²SCAN relaxed it, with its middle held. A reconstruction may have been missed.", "The remaining notes are on the crystal's structure and ground state.", "In a wide-gap oxide of Ti, V, Nb, Ta, Mo or W, the gap in r²SCAN is typically 0 to 15% below the measured edge of absorption, by our tests."], "caution": "Some of these results are doubtful; see the notes after them.", "values": {"surface_energy_J_per_m2": 1.47, "ionisation_energy_eV": 8.62, "electron_affinity_eV": 4.89, "ionisation_energy_hse06_eV": 9.41, "electron_affinity_hse06_eV": 4.37, "gap_at_face_eV": 3.17, "filled_surface_states_above_valence_top_eV": 0.39, "empty_surface_states_below_conduction_bottom_eV": 0.17, "tensile_surface_stress_averaged_over_directions_N_per_m": 0.8, "outer_atoms_move_out_from_slab_middle_A": {"O": -0.61}}, "structure": {"cell": {"a": 3.624, "b": 9.445, "c": 9.525}, "sites": [["Al", "4a", 0, 0.1422, 0], ["Al", "4a", 0, 0.1901, 0.3234], ["Ti", "4a", 0, 0.1263, 0.6311], ["O", "4a", 0, 0.0438, 0.449], ["O", "4a", 0, 0.0595, 0.1808], ["O", "4a", 0, 0.2465, 0.8238], ["O", "4a", 0, 0.307, 0.4955], ["O", "4a", 0, 0.3181, 0.1502]], "relaxed_in": "r²SCAN", "starting_structure": "a calculated one from the Alexandria database", "slab": {"atoms": 80, "thickness_A": 23.6, "surface_cell": {"a": 3.62, "b": 9.52, "gamma": 90.0}}}, "ground_state": {"method": "r²SCAN", "program": "dft", "energy_above_hull_meV_per_atom": 34, "magnetic_order": "none"}, "notes_on_the_results": {"notes": ["Relaxing forms new Al–O bonds of 1.75 Å in place of severed ones.", "It moves O atoms by up to 1.1 Å, so the values are of a face that has rearranged, and may no longer end as it was cut.", "The surface stress isn't converged with thickness: a thinner slab gives 0.5 N/m.", "Another cut of this face gives 1.44 J/m².", "The remaining notes are on the crystal's structure and ground state.", "Another structure of this formula, one from the Materials Project in space group Cmcm, lies 12 meV per atom below the crystal."]}, "run_times": {"this_property": ["The learned potential PET-OMat, first guess at the structure, which DFT may not use (16 atoms): 10 s on 4 vCPUs (AMD EPYC).", "The learned potential PET-OMat, screening and relaxations of candidate slabs, 4 runs: from 54 s (at most 128 atoms, 1 face) to 9.6 min (at most 128 atoms, 14 faces) on 16 vCPUs (AMD EPYC), summing to 15 min.", "r²SCAN relaxation in a fixed cell, 8 runs (cell with vacuum): from 14 s (48 atoms, 10 k-points, 6 steps) to 61 s (144 atoms, 4 k-points, 7 steps) on 16 vCPUs, summing to 5.1 min.", "r²SCAN single point, 10 runs (cell with vacuum): from 10 s (96 atoms, 4 k-points) to 97 s (144 atoms, 9 k-points) on 16 vCPUs, summing to 5.2 min.", "r²SCAN single point, 5 runs: from 12 s (16 atoms, 108 k-points) to 44 s (48 atoms, 8 k-points, cell with vacuum) on 4 vCPUs (Intel Xeon), summing to 2.4 min.", "r²SCAN single point with band energies, 4 runs (cell with vacuum): from 76 s (80 atoms, 18 k-points, bands at 21 k-points) to 2.5 min (144 atoms, 9 k-points, bands at 12 k-points) on 16 vCPUs (Intel Xeon), summing to 7.1 min.", "r²SCAN single point with band energies, 2 runs (16 atoms, bands at 1 k-point): 8 s (30 k-points) and 10 s (81 k-points) on 4 vCPUs (Intel Xeon).", "HSE06 single point with band energies (16 atoms, 30 k-points, bands at 6 k-points): 7 s on 16 vCPUs (AMD EPYC).", "HSE06 single point, 4 runs (cell with vacuum): from 42 s (48 atoms, 8 k-points) to 2.2 min (96 atoms, 4 k-points) on 16 vCPUs, summing to 5.2 min.", "Together these used 10 vCPU-hours.", "These runs were for 4 cuts of its faces together."]}}